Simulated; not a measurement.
{"formula": "CrF3", "space_group": "Pnma", "property": "electric field gradients and quadrupole couplings", "method": {"name": "r²SCAN+U (U = 1 eV on Cr)", "program": "dft", "known_error": "In our tests on 74 crystals, none a known magnet or with a U, 83 quadrupole couplings lay typically 10% from the measured ones, but small ones can be far off, and in four salts with nearly degenerate d orbitals Fe's Mössbauer splittings were mostly 1.6 to 3 times too large."}, "notes": ["The gradients are for atoms at rest. Vzz is the tensor's principal value of largest size. A coupling is the size of eQVzz/h, for the isotope's tabulated quadrupole moment Q (Stone, IAEA, INDC(NDS)-0833, 2021). A site's number counts its element's sites in the structure's order.", "The gradients are those of the magnetic state, whose order, uneven filling of the orbitals or slight distortion can give a site a gradient or an asymmetry that the structure's symmetry forbids. Where it makes a site's atoms differ, the largest is given. An NQR line leaves out the hyperfine field of that order, which would split it.", "The remaining notes are on the crystal's structure and ground state.", "In our tests on five chlorides and bromides, the gap in r²SCAN with a U was up to 1.5 eV too narrow. We have tested no fluoride, whose gap may be several eV too narrow.", "r²SCAN+U can choose the wrong magnetic order, or give one to a crystal that really has none."], "values": {"sites": {"Cr": {"Vzz_1e21_V_per_m2": -0.27, "asymmetry": 0.77, "Vzz_axis": "at 47° to its shortest bond (to F)", "isotope": "53Cr", "quadrupole_coupling_size_MHz": 0.977, "highest_NQR_line_MHz": 0.534}, "F1": {"Vzz_1e21_V_per_m2": 13.0, "asymmetry": 0.26}, "F2": {"Vzz_1e21_V_per_m2": 13.1, "asymmetry": 0.25}}}, "structure": {"cell": {"a": 5.26, "b": 7.278, "c": 4.994}, "sites": [["Cr", "4a", 0, 0, 0], ["F", "4c", 0.0267, 0.25, 0.1164], ["F", "8d", 0.1935, 0.0574, 0.6871]], "relaxed_in": "r²SCAN+U (U = 1 eV on Cr)", "starting_structure": "a calculated one from the Alexandria database"}, "ground_state": {"method": "r²SCAN+U", "program": "dft", "energy_above_hull_meV_per_atom": 5, "magnetic_order": "antiferromagnetic"}, "notes_on_the_results": {"notes": ["By Löwdin's projections, Cr's d orbitals hold 4.01 electrons, and dxy + dx²−y² − (dxz + dyz)/2 − dz² is 0.00, with z along the axis of Vzz. These counts move charge from anions to cations, so they compare only between sites with like neighbours, and to about 0.03 electron. A positive imbalance makes Vzz more positive, but uneven p orbitals, which aren't counted, often outweigh it.", "The remaining notes are on the crystal's structure and ground state.", "The crystal lies 5 meV per atom above another structure of this formula, a measured one (COD 2102652) in space group R-3c."]}, "run_times": {"this_property": ["r²SCAN+U single point with electric field gradients (16 atoms, 200 k-points, spin-polarised): 19 s on 16 vCPUs (AMD EPYC).", "r²SCAN+U single point (16 atoms, 200 k-points, spin-polarised): 21 s on 16 vCPUs (AMD EPYC).", "Together these used 11 vCPU-minutes."]}}